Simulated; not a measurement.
{"formula": "InCrMo2O8", "space_group": "P-3m1", "property": "dielectric response", "method": {"name": "r²SCAN+U (U = 1 eV on Cr and 2.7 eV on Mo) finite displacements for the vibrations and the Born charges, by forces and Berry phases, and HSE06 perturbation theory for the electronic permittivity, at 0 K, in its magnetic order and averaged over that order's domains", "program": "dft", "known_error": "In our tests of this method on magnetic insulators in which HSE06 gave a value, most of them with a U, the electronic permittivity was typically 5% from the measured one (12 crystals, whose mean errors reached 10%), and the static one typically 7% (15, many measured at room temperature, whose mean errors reached 21%)."}, "notes": ["Perturbation theory here doesn't take r²SCAN with spin, so the electronic permittivity is HSE06's, on the same structure.", "The indices and the reflectance, at normal incidence, hold well below the gap and above the vibrations, and the polarisability is by Clausius and Mossotti's relation. A single permittivity is a mean over directions, and the single index and the reflectance follow from the mean electronic permittivity. The principal indices are listed lowest first, and the birefringence is their spread.", "Tensors have x along a and y in the plane of a and b, and a Born tensor is that of the atom at its site's listed position, with a row for each direction of the field. An element's sites are numbered in the structure's order.", "The listed frequencies are harmonic, at Γ and transverse, with each degenerate set given once, and a negative one is imaginary. Stability away from Γ wasn't calculated.", "The remaining notes are on the crystal's structure and ground state.", "In our tests on oxides, the gap in r²SCAN with a U missed measured ones by 0.5 eV on average, and was about as often too wide as too narrow.", "r²SCAN+U can choose the wrong magnetic order, or give one to a crystal that really has none."], "caution": "Some of these results are doubtful; see the notes after them.", "values": {"static_permittivity": 16.8, "electronic_permittivity": 3.8, "ionic_permittivity": 13.0, "refractive_index": 1.95, "principal_refractive_indices": [1.861, 1.992, 1.992], "birefringence": 0.131, "reflectance_below_the_gap": 0.104, "electronic_polarisability_Å3_per_formula_unit": 23.1, "static_permittivity_tensor": [[17.3, 0, 0], [0, 17.3, 0], [0, 0, 15.7]], "electronic_permittivity_tensor": [[3.97, 0, 0], [0, 3.97, 0], [0, 0, 3.46]], "born_charges_e": [{"site": "In", "mean": 2.0, "tensor": [[1.81, 0, 0], [0, 1.81, 0], [0, 0, 2.38]]}, {"site": "Cr", "mean": 4.69, "tensor": [[4.96, 0, 0], [0, 4.96, 0], [0, 0, 4.14]]}, {"site": "Mo", "mean": 4.3, "tensor": [[4.75, 0, 0], [0, 4.75, 0], [0, 0, 3.4]]}, {"site": "O1", "mean": -1.32, "tensor": [[-0.75, 0, 0], [0, -0.75, 0], [0, 0, -2.45]]}, {"site": "O2", "mean": -2.11, "tensor": [[-3.36, 1.56, 1.08], [1.56, -1.56, -0.63], [0.82, -0.47, -1.4]]}], "infrared_active_frequencies_cm-1": [33, 50, 151, 267, 277, 328, 372, 385, 808, 878, 966], "permittivity_that_each_adds": [6.66, 3.61, 0.01, 0.0, 0.51, 0.49, 0.19, 0.28, 1.02, 0.19, 0.0], "other_optical_frequencies_cm-1": [-5, 36, 160, 165, 170, 341, 346, 353, 832, 938, 982], "highest_polar_longitudinal_frequency_cm-1": 970}, "structure": {"cell": {"a": 5.669, "c": 7.193}, "sites": [["In", "1a", 0, 0, 0], ["Cr", "1b", 0, 0, 0.5], ["Mo", "2d", "1/3", "2/3", 0.2629], ["O", "2d", "1/3", "2/3", 0.0234], ["O", "6i", 0.1608, 0.8392, 0.3389]], "relaxed_in": "r²SCAN+U (U = 1 eV on Cr and 2.7 eV on Mo)", "starting_structure": "a calculated one from the Open Quantum Materials Database"}, "ground_state": {"method": "r²SCAN+U", "program": "dft", "energy_above_hull_meV_per_atom": 168, "magnetic_order": "antiferromagnetic"}, "notes_on_the_results": {"notes": ["Of the 13.0 that the ions add to the mean permittivity, 6.66 comes from the vibration at 33 cm⁻¹ (kinetic energy 75% In and 12% O) and 3.61 from that at 50 cm⁻¹ (75% In, 12% O and 12% Mo).", "The lowest optical vibration's kinetic energy is 100% O, and the highest one's 99% O.", "The lowest frequency is too near zero to tell whether the crystal would distort, since for such a vibration a real one under 32 cm⁻¹ can't be told from an imaginary one.", "By site, the lowest vibration's kinetic energy is 100% O2.", "The structure's symmetry forbids piezoelectricity.", "For comparison, the crystal was relaxed again and calculated wholly in PBEsol, with a U of 2.8 eV on Cr and 4.38 eV on Mo. Its volume there is 1.3% smaller. Its gap on the k-mesh is then 2.42 eV. That gives a mean electronic permittivity of 4.41 and a static one of 19.4, with the lowest vibration at 27 cm⁻¹. That relaxation, and any run in PBEsol with phonons or Berry phases, count in this record's times, but not in its values."]}, "run_times": {"this_property": ["r²SCAN+U finite-difference Γ-point phonons with their ground state (24 atoms, 45 k-points, spin-polarised): 11 min on 16 vCPUs (Intel Xeon).", "r²SCAN+U single point with Berry-phase polarisation, 23 runs (24 atoms, 5×5×5 k-mesh, spin-polarised): 43 s to 2.6 min each on 16 vCPUs, summing to 36 min.", "HSE06 single point (24 atoms, 12 k-points, spin-polarised): 42 s on 16 vCPUs (Intel Xeon).", "HSE06 DFPT permittivity and Born charges with their ground state (24 atoms, 12 k-points, further k-points of its own for the field's response, spin-polarised): 6.8 min on 32 vCPUs (Intel Xeon).", "PBEsol+U single point (24 atoms, 24 k-points, spin-polarised): 15 s on 4 vCPUs (AMD EPYC).", "PBEsol+U relaxation, 2 runs (24 atoms, spin-polarised): 13 s (24 k-points, 6 steps) and 18 s (108 k-points, 2 steps) on 16 vCPUs (AMD EPYC).", "PBEsol+U single point with band energies, 2 runs (24 atoms, 108 k-points, spin-polarised): 22 s (bands at 31 k-points) and 28 s (bands at 74 k-points) on 16 vCPUs (AMD EPYC).", "PBEsol+U DFPT Γ-point phonons, permittivity and Born charges with their ground state (24 atoms, 45 k-points, further k-points of its own for the field's response, spin-polarised): 86 s on 16 vCPUs (AMD EPYC).", "Together these used 17 vCPU-hours."]}}